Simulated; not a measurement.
{"formula": "Mn5Rh6Ge", "space_group": "Immm", "property": "altermagnetism and spin splitting", "method": {"name": "r²SCAN", "program": "dft", "known_error": "Its classing of a given order agreed with a second analysis for all 137 antiferromagnets in our tests, so it is as sure as the calculated order and structure."}, "notes": ["These values belong to the calculated collinear order, which may well not be the real one, and another order would have others.", "The remaining notes are on the crystal's structure and ground state.", "A non-collinear magnetic order, of which none was calculated, may be lower.", "r²SCAN can give a metal moments that are too large, or that the real one lacks, and can choose the wrong order.", "r²SCAN's large moments on Mn made several metals' volumes over 5% too large in our tests."], "caution": "The crystal's structure or ground state is in some doubt; see the notes after the results.", "structure": {"cell": {"a": 4.242, "b": 6.172, "c": 12.771}, "sites": [["Mn", "2a", 0, 0, 0], ["Mn", "4i", 0, 0, 0.3266], ["Mn", "4j", 0.5, 0, 0.1638], ["Rh", "4h", 0, 0.236, 0.5], ["Rh", "8l", 0, 0.2559, 0.1633], ["Ge", "2d", 0.5, 0, 0.5]], "relaxed_in": "r²SCAN", "starting_structure": "a calculated one from the Alexandria database"}, "values": {"is_altermagnet": false, "largest_spin_moment_within_a_sphere_μB": 3.95}, "ground_state": {"method": "r²SCAN", "program": "dft", "energy_above_hull_meV_per_atom": 0, "magnetic_order": "antiferromagnetic"}, "notes_on_the_results": {"notes": ["In the calculated order, spins are opposed in half of the Mn1–Mn3 pairs at 2.98 Å and in none of the Mn2–Mn3 pairs at 3.09 Å. An element's sites are numbered as they come in the structure. The real crystal's pattern can be another.", "It isn't an altermagnet, since a translation takes one spin's atoms to the other's, which makes the two spins' bands the same at every k-point. None of the orders that were searched is one.", "The remaining notes are on the crystal's structure and ground state.", "In its magnetic order, a distortion shifts atoms by up to 0.02 Å, which is averaged out in the structure that is given."]}}